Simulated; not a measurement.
{"title": "Zn(C₂H₅)₂(g) → ZnC₂H₅* + C₂H₅*, at two top atoms that face each other across a trough (bare In and bare P) on InP(110)", "sort": "dissociative adsorption", "process": "epitaxy on InP from the vapour, or its doping, pretreatment or contamination", "equation": "Zn(C₂H₅)₂(g) → ZnC₂H₅* + C₂H₅*", "surface": "InP(110): unreconstructed, and the face of cleavage rather than the usual one of growth. It is clean. The site is two top atoms that face each other across a trough (In and P), which are bare. In the equation, * marks a group on the surface.", "molecules": ["diethylzinc"], "series": [{"series": "dissociative adsorption, as the reaction changes (crystal: InP; face: (110); cover of the other sites: none; at two top atoms that face each other across a trough (bare In and bare P))", "what_changes": "the reaction", "here": "Zn(C₂H₅)₂(g) → ZnC₂H₅* + C₂H₅*"}, {"series": "dissociative adsorption, as the site changes (reaction: Zn(C₂H₅)₂(g) → ZnC₂H₅* + C₂H₅*; crystal: InP; face: (110); cover of the other sites: none)", "what_changes": "the site", "here": "at two top atoms that face each other across a trough (bare In and bare P)"}, {"series": "dissociative adsorption, as the crystal changes (reaction: Zn(C₂H₅)₂(g) → ZnC₂H₅* + C₂H₅*; face: (110); cover of the other sites: none; site: two top atoms that face each other across a trough)", "what_changes": "the crystal", "here": "InP, at two top atoms that face each other across a trough (bare In and bare P)"}], "method": {"slab": "The slab has 5 atomic layers, and was built at the bulk's r²SCAN+rVV10 lattice constants. Its lowest layer is held, as is the underside's ending of H. The top's reconstruction and cover were chosen, and weren't tested against others. For this record DFT relaxed all but the 24 held atoms of the slab's 72 (In₃₀P₃₀H₁₂), in a periodic cell of 12.49 by 11.77 Å at 90° (1.47 nm²) that is 27.5 Å high. Any DFT that went into making the slab beforehand, as for its lattice constants, was done in our DFT code, another plane-wave PAW code.", "dft": "Plane-wave PAW DFT in VASP 6.6.1, with a cutoff of 500 eV, a 2×2 mesh of k-points shifted from Γ by 0.5 and 0.5 of a step, Gaussian smearing of 0.02 eV and a dipole correction. Each gas is one molecule in a box, at the same cutoff. The PAW datasets are VASP's C_GW_new, H_GW, In_d, P_h and Zn_GW, whose projectors are applied in real space on slabs. Structures were converged on r²SCAN+rVV10's own forces, to 0.03 eV/Å unless a doubt says otherwise, by our optimiser, in which a learned potential only chooses the next point. Each energy is then a single point from a fresh start, with its total moment held at a whole number. Where a closed shell on a slab had orbitals that polarise easily, or a narrow gap, a start with opposed moments was tried too, and a triplet if that won, if the gap was narrow or, in r²SCAN+rVV10, if one atom had filled and empty levels close together. A molecule with a small gap was tried at other total moments. Other methods began from r²SCAN+rVV10's moments, and on a slab kept an open shell's total. The lowest state is given, and that search can miss a lower one. The values in HSE06-D3(BJ), rev-vdW-DF2 and RPBE are such single points on r²SCAN+rVV10's structures, and not those methods' own minima or saddles. RPBE has no dispersion term, so can put a state that dispersion binds, as it does a large adsorbed molecule, far too high. Short launches in RPBE start each run, seed its spins, and print the charges of r²SCAN+rVV10's orbitals, which they then hold still. Their energies and forces, of which VASP can warn, aren't used.", "search": "Paths were searched with the potential PET-MAD (PET-MAD-S 1.6, learned from r²SCAN without spin), with D3(BJ) added. From 2 choices of reacting atoms it relaxed 112 poses with the bonds half made, tried to climb from 16 of them to saddles, and drove the bonds from 10 other starts, and found 17 paths, repeats included. The choices were of these sorts: ZnC₂H₅ goes to the In atom and C₂H₅ to the P atom; ZnC₂H₅ goes to the P atom and C₂H₅ to the In atom. 4 of the lowest paths were then tried in DFT. The record gives one that runs downhill from the gas if there is one, and otherwise the lowest, preferring those without side reactions. Each saddle has a negative curvature in DFT, and was followed down on both sides. A lower path, or another reaction altogether, may exist. Any barrier between the gas and the path's start wasn't searched for in DFT."}, "known_errors": ["This sort of step missed our check against measurements. Against 3 measured activation energies of hydrides' and HCl's sticking on Si(001) and Ge(001), with zero-point terms added and the lowest of our mechanisms for each, r²SCAN+rVV10 was off by 0.33 eV on average (98% of their mean size), and too low in each. On the same structures the error was 0.26 eV (77%) in HSE06-D3(BJ), 0.21 eV (62%) in rev-vdW-DF2, 0.19 eV (57%) in RPBE. An apparent activation energy of sticking is only a rough measure of the saddle's energy from the gas. These checks, and any counts of repeated searches, are from calculations in our DFT code, another code. On our DFT code's structures for 81 cases, VASP's barriers and energies differed from that code's by a mean 0.016 eV in r²SCAN+rVV10 (1.4% of their mean size), by 0.009 eV or less in HSE06-D3(BJ) and RPBE (under 1%), and by 0.031 eV in rev-vdW-DF2 (3%). In the 38 quickest of 64 cases that were repeated whole, r²SCAN+rVV10's values differed by a median 0.013 eV (1%). But three of those searches ended with another path or site, and had values up to fourfold, or 1.5 eV, apart.", "In 94 random steps of this kind, a second search with two to four times the tries found a path more than 0.1 eV lower, or one with no barrier, in 6, where barriers averaged 1.0 eV. Six slower ones hadn't ended, and neither search can find a mechanism that wasn't among its routes.", "In our DFT code, a finer k-mesh moved barriers and reaction energies by under 0.01 eV on average (under 1%), and by 0.17 eV at most.", "Energies are electronic ones, extrapolated to no smearing, with no zero-point, thermal or entropy terms and no spin–orbit coupling. They hold for this slab and coverage, and the slab's size wasn't varied for this case."], "reacting_bonds": {"site_and_mechanism": "ZnC₂H₅ goes to the P atom and C₂H₅ to the In atom", "bonds_to_form": ["Zn73–P10", "C74–In8"], "bonds_to_break": ["Zn73–C74"]}, "outcome": "One saddle was found on the path.", "values": [{"quantity": "barrier", "definition": "The energy of the saddle less that of the adsorbed complex. The path itself starts 0.21 eV above the latter, and no barrier between those two was calculated. In RPBE, another of the path's saddles or minima gives a larger value, which is the one given.", "eV": null}, {"quantity": "saddle's energy from the gas", "definition": "The energy of the saddle less that of the reactants apart. It's negative where the saddle lies below the gas's level.", "eV": null}, {"quantity": "reverse barrier", "definition": "The energy of the saddle less that of the path's end.", "eV": null}, {"quantity": "largest rise", "definition": "Each method's own largest rise from one state to a later one, between the reactants and the products, among the states that it calculated. In r²SCAN+rVV10 it's from the adsorbed complex to the saddle.", "eV": null}, {"quantity": "adsorption energy", "definition": "The energy of the adsorbed complex less that of the reactants apart. It's negative where the gas binds, before it reacts. Only places near the reacting sites were searched.", "eV": {"r²SCAN+rVV10": -1.19, "HSE06-D3(BJ)": -1.26, "rev-vdW-DF2": -0.86, "RPBE": 0.36}, "agreement": "The slab's 3 methods with dispersion agree on the sign, and span 0.40 eV, or 34% of r²SCAN+rVV10's value. RPBE, without dispersion, has the opposite sign to r²SCAN+rVV10."}, {"quantity": "reaction energy", "definition": "The energy of the path's end less that of the reactants apart. It's negative where the step releases energy. The product is the minimum in which this path ends, and may not be the lowest.", "eV": {"r²SCAN+rVV10": -1.13, "HSE06-D3(BJ)": -1.24, "rev-vdW-DF2": -0.91, "RPBE": -0.09}, "agreement": "The slab's 3 methods with dispersion agree on the sign, and span 0.33 eV, or 29% of r²SCAN+rVV10's value. RPBE, without dispersion, has the same sign as r²SCAN+rVV10."}, {"quantity": "reaction energy to the lowest product found", "definition": "The same equation's energy, to the lowest product of a separate search over sites and conformers, which a learned potential proposed and DFT relaxed. No path to that product was calculated. This case's series take this value. Its route or site, before it relaxed: ZnC₂H₅ goes to the P atom and C₂H₅ to the In atom. In it In8 is bonded to C74, P5, P4 and P20; P10 is bonded to Zn73, In1, In2 and In22; Zn73 is bonded to C81 and P10; C74 is bonded to H79, H80, C75 and In8. It's the lower of the two in r²SCAN+rVV10, but in RPBE the product of the plain reaction energy lies lower.", "eV": {"r²SCAN+rVV10": -1.27, "HSE06-D3(BJ)": -1.41, "rev-vdW-DF2": -1.05, "RPBE": -0.03}, "agreement": "The slab's 3 methods with dispersion agree on the sign, and span 0.36 eV, or 28% of r²SCAN+rVV10's value."}], "notes": ["No rate is given, since the barrier or the vibrations that were calculated don't support one.", "HSE06-D3(BJ)'s exact exchange is on VASP's coarser grid (PRECFOCK = Fast). "], "states": {"about": "All of these are r²SCAN+rVV10's, unless a key names another method. An atom's number is its place in the cell, and a bonded neighbour is any atom within about 1.3 times the sum of the covalent radii, which at a saddle can be a mere contact. Energies count from the surface before the step, with any arriving gas far away. An imaginary wavenumber is from DFT's curvature along a direction that the optimiser's model gave, so its size is roughly a lower limit. A slab's gap and edges are those of the whole thin slab at its k-points, surface states and underside included, so they aren't the material's own. Those points omit Γ, so they can overstate even the slab's gap, and serve only to compare states. Where a molecule has no bound empty level, its LUMO is a state of its box. The dipole is the whole cell's, and is positive where its positive end is on top. Bader's charges are from VASP's smooth valence density, in basins that critic2 found, and in tests lay up to 0.23 e from those of our DFT code (about 6% of Si's, and 10% of H's). ", "in_order": [{"state": "the surface before the step", "is": "a minimum", "bonded_neighbours_Å": {"In8": "P5 2.51, P4 2.51, P20 2.52", "P10": "In1 2.51, In2 2.51, In22 2.57"}, "bader_charges_e": {"In8": 0.84, "P10": -0.79}, "gap_eV": {"r²SCAN+rVV10": 1.96, "HSE06-D3(BJ)": 2.37}, "band_edges_from_the_vacuum_eV": {"r²SCAN+rVV10": {"highest_filled": -5.61, "lowest_empty": -3.66}, "HSE06-D3(BJ)": {"highest_filled": -5.83, "lowest_empty": -3.46}}, "dipole_e_Å": -0.01}, {"state": "the arriving gas", "is": "a molecule of ZnC₄H₁₀", "lengths_Å": {"Zn73–C74": 1.93}, "bonded_neighbours_Å": {"Zn73": "C74 1.93, C81 1.93", "C74": "H79 1.10, H80 1.10, C75 1.53, Zn73 1.93"}, "bader_charges_e": {"Zn73": 0.75, "C74": -0.28}, "homo_lumo_gap_eV": {"r²SCAN+rVV10": 5.1, "HSE06-D3(BJ)": 5.47}}, {"state": "the adsorbed complex", "is": "a minimum off the path, the lowest that was found with the gas whole, which may lie at another site", "energy_eV": -1.19, "lengths_Å": {"Zn73–C74": 2.14, "Zn73–P10": 2.44, "C74–In8": 2.45}, "bonded_neighbours_Å": {"In8": "C74 2.45, P4 2.55, P20 2.55, P5 2.58", "P10": "Zn73 2.44, In2 2.53, In1 2.55, In22 2.60", "Zn73": "C81 1.98, C74 2.14, P10 2.44", "C74": "H79 1.10, H80 1.11, C75 1.53, Zn73 2.14, In8 2.45"}, "bader_charges_e": {"In8": 0.95, "P10": -0.92, "Zn73": 0.77, "C74": -0.43, "sum over the atoms from the gas": -0.03}, "gap_eV": {"r²SCAN+rVV10": 1.98, "HSE06-D3(BJ)": 2.41}, "dipole_e_Å": 0.25}, {"state": "the path's start", "is": "a minimum", "energy_eV": -0.98, "lengths_Å": {"Zn73–P10": 2.53, "C74–In8": 2.7, "Zn73–C74": 2.01}, "bonded_neighbours_Å": {"In8": "P5 2.54, P4 2.54, P20 2.55, C74 2.70", "P10": "In2 2.52, In1 2.52, In22 2.57, Zn73 2.53", "Zn73": "C81 1.96, C74 2.01, P10 2.53", "C74": "H80 1.10, H79 1.10, C75 1.53, Zn73 2.01, In8 2.70"}, "bader_charges_e": {"In8": 0.94, "P10": -0.88, "Zn73": 0.76, "sum over the atoms from the gas": -0.04}, "gap_eV": {"r²SCAN+rVV10": 1.96, "HSE06-D3(BJ)": 2.4}, "dipole_e_Å": 0.02}, {"state": "the saddle", "is": "a saddle", "lengths_Å": {"Zn73–P10": 2.44, "C74–In8": 2.46, "Zn73–C74": 2.11}, "angles_deg": {"C74–Zn73–P10": 107, "Zn73–C74–In8": 146}, "bonded_neighbours_Å": {"In8": "C74 2.46, P5 2.55, P4 2.56, P20 2.57", "P10": "Zn73 2.44, In2 2.52, In1 2.53, In22 2.58", "Zn73": "C81 1.96, C74 2.11, P10 2.44", "C74": "H80 1.09, H79 1.09, C75 1.52, Zn73 2.11, In8 2.46"}, "bader_charges_e": {"In8": 0.95, "P10": -0.91, "Zn73": 0.76, "C74": -0.46, "sum over the atoms from the gas": 0.02}, "gap_eV": {"r²SCAN+rVV10": 1.94, "HSE06-D3(BJ)": 2.38}, "dipole_e_Å": 0.09}, {"state": "the path's end", "is": "a minimum", "energy_eV": -1.13, "lengths_Å": {"Zn73–P10": 2.27, "C74–In8": 2.22, "Zn73–C74": 2.68}, "bonded_neighbours_Å": {"In8": "C74 2.22, P5 2.57, P4 2.58, P20 2.60", "P10": "Zn73 2.27, In2 2.55, In1 2.55, In22 2.61", "Zn73": "C81 1.94, P10 2.27", "C74": "H80 1.10, H79 1.11, C75 1.52, In8 2.22"}, "bader_charges_e": {"In8": 0.98, "Zn73": 0.73, "C74": -0.33, "sum over the atoms from the gas": 0.02}, "gap_eV": {"r²SCAN+rVV10": 1.87, "HSE06-D3(BJ)": 2.31}, "dipole_e_Å": 0.17}]}, "structures": {"about": "Positions in Å of the reacting groups and the atoms that hold them, with the vacuum along +z. The slab is periodic in its plane, so two bonded atoms may be printed a cell apart. The minima and saddles are r²SCAN+rVV10's.", "the path's start": "In1 -0.04 11.32 15.35; In2 4.23 11.33 15.29; P4 2.07 4.11 15.97; P5 6.23 4.17 16.02; In8 4.14 5.52 15.54; P10 2.11 10.09 15.84; P20 4.17 7.24 13.66; In22 2.11 8.71 13.68; Zn73 2.87 9.06 18.02; C74 3.74 7.31 17.52; C75 4.22 6.52 18.74; H76 4.75 5.58 18.50; H77 4.91 7.12 19.34; H78 3.38 6.25 19.38; H79 2.88 6.86 17.00; H80 4.54 7.64 16.84; C81 2.35 10.29 19.46; C82 1.34 11.37 19.09; H83 1.05 11.98 19.95; H84 1.74 12.05 18.33; H85 0.41 10.94 18.68; H86 1.95 9.66 20.27; H87 3.27 10.74 19.86", "the saddle": "In1 -0.06 11.33 15.34; In2 4.25 11.36 15.27; P4 2.08 4.10 15.98; P5 6.22 4.17 16.03; In8 4.13 5.58 15.64; P10 2.11 10.13 15.80; P20 4.17 7.22 13.66; In22 2.12 8.69 13.66; Zn73 2.74 9.05 17.90; C74 3.71 7.24 17.40; C75 4.08 6.50 18.68; H76 5.01 5.94 18.59; H77 4.19 7.17 19.54; H78 3.30 5.78 18.93; H79 2.75 7.03 16.90; H80 4.46 7.82 16.85; C81 2.24 10.02 19.52; C82 1.23 11.14 19.27; H83 0.95 11.66 20.19; H84 1.63 11.89 18.58; H85 0.30 10.76 18.82; H86 1.83 9.29 20.24; H87 3.15 10.41 19.98", "the path's end": "In1 -0.14 11.40 15.27; In2 4.33 11.39 15.28; P4 2.10 4.08 15.99; P5 6.20 4.16 16.02; In8 4.13 5.66 15.80; P10 2.10 10.24 15.69; P20 4.18 7.19 13.70; In22 2.13 8.64 13.62; Zn73 2.11 9.25 17.74; C74 3.72 7.13 17.42; C75 4.12 6.68 18.81; H76 5.20 6.55 18.88; H77 3.82 7.38 19.60; H78 3.66 5.71 19.05; H79 2.62 7.20 17.30; H80 4.19 8.08 17.12; C81 1.63 9.19 19.62; C82 0.49 10.15 19.96; H83 0.24 10.12 21.03; H84 0.76 11.19 19.73; H85 -0.42 9.92 19.40; H86 1.36 8.16 19.88; H87 2.53 9.42 20.21"}, "run_times": ["relaxations with the learned potential PET-MAD and D3(BJ) (72 atoms): 23 s on 8 vCPUs (AMD EPYC).", "search for the step's paths with the learned potential PET-MAD and D3(BJ) (87 atoms): 2,979 s on 16 vCPUs (AMD EPYC).", "r²SCAN+rVV10 relaxation in VASP, with the learned potential PET-MAD choosing the steps, 7 runs (72 to 87 atoms): 783 to 3,762 s each on 32 vCPUs (AMD EPYC, Intel Xeon).", "r²SCAN+rVV10 single point in VASP, after a rough start in RPBE, 10 runs (72 to 87 atoms): 557 to 1,151 s each on 32 vCPUs (AMD EPYC, Intel Xeon).", "r²SCAN+rVV10 relaxation of a molecule in VASP, with the learned potential PET-MAD choosing the steps, 2 runs (15 atoms): 223 to 4,083 s each on 8 vCPUs (AMD EPYC).", "r²SCAN+rVV10 single point of a molecule in VASP, after a rough start in RPBE (15 atoms): 162 s on 8 vCPUs (AMD EPYC).", "r²SCAN+rVV10 search for saddles and their ends in VASP, with the learned potential PET-MAD choosing the steps (87 atoms): 20,983 s on 32 vCPUs (AMD EPYC).", "rev-vdW-DF2 single point of a molecule in VASP, after a rough start in RPBE (15 atoms): 94 s on 8 vCPUs (AMD EPYC).", "RPBE single point of a molecule in VASP, after a rough start in RPBE (15 atoms): 50 s on 8 vCPUs (Intel Xeon).", "HSE06-D3(BJ) single point of a molecule in VASP, after a rough start in RPBE (15 atoms): 84 s on 8 vCPUs (AMD EPYC).", "rev-vdW-DF2 single point in VASP, after a rough start in RPBE, 6 runs (72 to 87 atoms): 377 to 900 s each on 32 vCPUs (AMD EPYC, Intel Xeon).", "RPBE single point in VASP, after a rough start in RPBE, 6 runs (72 to 87 atoms): 304 to 1,272 s each on 32 vCPUs (AMD EPYC, Intel Xeon).", "HSE06-D3(BJ) single point in VASP, after a rough start in RPBE, 6 runs (72 to 87 atoms): 1,872 to 6,887 s each on 32 vCPUs (AMD EPYC).", "r²SCAN+rVV10 force constants by finite differences in VASP, 5 runs (72 to 87 atoms): 9,290 to 37,770 s each on 32 vCPUs (AMD EPYC).", "r²SCAN+rVV10 force constants by finite differences in VASP (15 atoms): 4,664 s on 8 vCPUs (AMD EPYC).", "search for the lowest product with the learned potential PET-MAD and D3(BJ) (87 atoms): 271 s on 16 vCPUs (Intel Xeon)."]}